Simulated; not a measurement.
{"formula": "La2Pd3AgGa4", "space_group": "P-4m2", "property": "plasma frequency and Fermi velocity", "method": {"name": "r²SCAN", "program": "The DFT code and BoltzTraP2 26.3.1", "known_error": "In our tests on 28 metals, its plasma frequencies missed the measured ones by 13% in the median and were mostly too high, most of all in the magnets Fe and FeSn, at 1.7 and 2.6 times the measured."}, "notes": ["BoltzTraP2 interpolated the bands from 660 irreducible k-points. The sums over the Fermi surface are at 300 K, without spin–orbit coupling. The plasma frequency is Drude's, unscreened. All electrons are taken to have one mean free path λ, which isn't calculated. Correlations that make electrons heavier are left out."], "values": {"plasma_frequency_eV": 4.48, "rms_fermi_velocity_1e5_m_per_s": 4.92, "resistivity_times_mean_free_path_1e-16_ohm_m2": 12.6, "lowest_plasma_frequency_eV": 3.3, "highest_plasma_frequency_eV": 4.96, "resistivity_times_mean_free_path_along_best_axis_1e-16_ohm_m2": 10.0, "resistivity_times_mean_free_path_along_worst_axis_1e-16_ohm_m2": 26.4}, "structure": {"cell": {"a": 4.418, "c": 10.232}, "sites": [["La", "2g", 0, 0.5, 0.2554], ["Pd", "1a", 0, 0, 0], ["Pd", "2g", 0, 0.5, 0.6258], ["Ag", "1b", 0.5, 0.5, 0], ["Ga", "1c", 0.5, 0.5, 0.5], ["Ga", "1d", 0, 0, 0.5], ["Ga", "2g", 0, 0.5, 0.869]], "relaxed_in": "r²SCAN", "starting_structure": "a calculated one from the Alexandria database"}, "ground_state": {"method": "r²SCAN", "program": "dft", "energy_above_hull_meV_per_atom": 24, "magnetic_order": "none"}, "notes_on_the_results": {"notes": ["The plasma frequency is 4.96 eV in the ab plane and 3.30 along c, with a root mean square of 4.48. On their own k-mesh, these sums have 0.63 states per eV and atom at the Fermi level.", "The resistivity times λ is 10.0 × 10⁻¹⁶ Ω m² in the ab plane and 26.4 along c, with a harmonic mean of 12.6."]}, "run_times": {"this_property": ["r²SCAN single point with band energies (10 atoms, 256 k-points, bands at 50 k-points): 33 s on 4 vCPUs (AMD EPYC).", "r²SCAN single point with band energies, 6 runs (10 atoms, 256 k-points): from 16 s (bands at 115 k-points) to 37 s (bands at 320 k-points) on 16 vCPUs (AMD EPYC), summing to 3.0 min.", "BoltzTraP2, band interpolation and Boltzmann transport, 4 runs (10 atoms, 10 bands): from 4 s (50 irreducible k-points) to 8 s (660 irreducible k-points) on 4 vCPUs (Intel Xeon), summing to 23 s.", "Together these used 51 vCPU-minutes."]}}